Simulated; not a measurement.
{"formula": "Cu10MgO2(PO4)6", "space_group": "P-1", "property": "relaxed structure and formation energy", "method": {"name": "r²SCAN", "program": "dft", "known_error": "On oxides and halides in our tests, it missed measured formation enthalpies by 0.07 eV per atom and volumes by 1% on average. Its competing phases and elements may have used any of our builds. Put on one zero, their energies agreed within 0.13 meV per atom in nine of ten, but about one magnetic run in fifty ended in another state."}, "notes": ["The hull is built from a list of measured and predicted phases of these elements, in the same method. Most of those were relaxed by a learned potential and then loosely by DFT, which in a few left the potential's cell as it was.", "In our tests the cohesive energies of 22 transition metals missed by 0.4 eV per atom on average, and a compound carries its elements' errors in proportion.", "A label such as Cu1 counts that element's sites, in the structure's order.", "The formation energy is relative to fcc Cu, hcp Mg, black P (measured enthalpies usually start from red P or else from white P, which lies higher) and O₂ molecules.", "Its gap is called direct or indirect in the zone of the magnetic cell, which is twice as large as the crystal's primitive cell and folds its bands.", "r²SCAN can choose the wrong magnetic order, or give one to a crystal that really has none."], "caution": "Some of these results are doubtful; see the notes after them.", "structure": {"cell": {"a": 6.184, "b": 8.132, "c": 9.818, "alpha": 91.42, "beta": 90.62, "gamma": 91.25}, "sites": [["Cu", "2i", 0.0057, 0.3615, 0.7124], ["Cu", "2i", 0.2544, 0.7136, 0.9557], ["Cu", "2i", 0.2555, 0.6444, 0.581], ["Cu", "2i", 0.2564, 0.9291, 0.3893], ["Cu", "2i", 0.4969, 0.6424, 0.2839], ["Mg", "1a", 0, 0, 0], ["P", "2i", 0.2462, 0.34, 0.3897], ["P", "2i", 0.2493, 0.0087, 0.7263], ["P", "2i", 0.2523, 0.3578, 0.9878], ["O", "2i", 0.0405, 0.3996, 0.3147], ["O", "2i", 0.0466, 0.1168, 0.7138], ["O", "2i", 0.0515, 0.2432, 0.0096], ["O", "2i", 0.228, 0.9279, 0.8673], ["O", "2i", 0.2354, 0.5226, 0.0655], ["O", "2i", 0.2455, 0.1561, 0.3965], ["O", "2i", 0.2474, 0.4114, 0.5389], ["O", "2i", 0.2497, 0.6989, 0.3841], ["O", "2i", 0.2541, 0.8809, 0.609], ["O", "2i", 0.2566, 0.4023, 0.8326], ["O", "2i", 0.4443, 0.257, 0.0278], ["O", "2i", 0.4526, 0.4041, 0.3172], ["O", "2i", 0.4588, 0.115, 0.7216]], "relaxed_in": "r²SCAN", "before_relaxation": {"source": "a calculated one from the Materials Project", "space_group": "P1", "cell": {"a": 6.204, "b": 8.215, "c": 10.177, "alpha": 89, "beta": 89.94, "gamma": 89.92}, "sites": [["Cu", "1a", 0, 0, 0], ["Cu", "1a", 0.0009, 0.7045, 0.5784], ["Cu", "1a", 0.2407, 0.416, 0.6895], ["Cu", "1a", 0.2504, 0.6482, 0.2406], ["Cu", "1a", 0.2555, 0.7134, 0.8645], ["Cu", "1a", 0.5008, 0.9994, 0.0001], ["Cu", "1a", 0.507, 0.7041, 0.5789], ["Cu", "1a", 0.7494, 0.2919, 0.9081], ["Cu", "1a", 0.7531, 0.0765, 0.3343], ["Cu", "1a", 0.7607, 0.0027, 0.7117], ["Mg", "1a", 0.2596, 0.3172, 0.3202], ["P", "1a", 0.2515, 0.3494, 0.0104], ["P", "1a", 0.2508, 0.9987, 0.27], ["P", "1a", 0.2528, 0.0067, 0.6718], ["P", "1a", 0.7515, 0.7061, 0.3089], ["P", "1a", 0.7534, 0.7019, 0.9015], ["P", "1a", 0.754, 0.3555, 0.5662], ["O", "1a", 0.0435, 0.944, 0.602], ["O", "1a", 0.0467, 0.2413, 0.9999], ["O", "1a", 0.0626, 0.1191, 0.3042], ["O", "1a", 0.2495, 0.8399, 0.3494], ["O", "1a", 0.2498, 0.9571, 0.12], ["O", "1a", 0.2513, 0.4312, 0.148], ["O", "1a", 0.2518, 0.9481, 0.8192], ["O", "1a", 0.2529, 0.4753, 0.8962], ["O", "1a", 0.2556, 0.6497, 0.6758], ["O", "1a", 0.2622, 0.1908, 0.6607], ["O", "1a", 0.4432, 0.1153, 0.3014], ["O", "1a", 0.4571, 0.2412, 0.0015], ["O", "1a", 0.4581, 0.9376, 0.6011], ["O", "1a", 0.5449, 0.7623, 0.9738], ["O", "1a", 0.5489, 0.4674, 0.5795], ["O", "1a", 0.5504, 0.6037, 0.2769], ["O", "1a", 0.7391, 0.2709, 0.4344], ["O", "1a", 0.7498, 0.0589, 0.8988], ["O", "1a", 0.7521, 0.7433, 0.463], ["O", "1a", 0.7531, 0.8755, 0.2385], ["O", "1a", 0.7545, 0.519, 0.8895], ["O", "1a", 0.7558, 0.7732, 0.7568], ["O", "1a", 0.7598, 0.237, 0.6872], ["O", "1a", 0.9514, 0.6025, 0.2764], ["O", "1a", 0.9584, 0.7631, 0.9755], ["O", "1a", 0.9663, 0.4611, 0.5695]]}}, "values": {"formation_energy_eV_per_atom": -1.667, "energy_above_hull_meV_per_atom": 38, "cohesive_energy_eV_per_atom": 4.8, "band_gap_eV": 1.22, "gap_is_direct": true, "least_direct_gap_eV": 1.22, "density_g_per_cm3": 4.25, "volume_Å3_per_atom": 11.47, "magnetic_order": "antiferromagnetic", "kind_of_order_is_decided_in_this_method": true, "net_moment_μB_per_formula_unit": 0.0, "dimensions_of_bonding": 3, "is_polar": false, "nearest_neighbours_Å": {"P–O": 1.5, "Cu–O": 1.85, "Mg–O": 2.0}, "neighbours": {"Cu1 and Cu5": "5 O (4 at 1.88 to 2.01 and 1 at 2.32 to 2.39 Å) [distorted CuO₅ square pyramid; 1 more O at 2.81 Å]", "Cu2": "4 O at 1.88 to 1.98 Å [CuO₄ square, angles 80 to 96°]", "Cu3": "5 O at 1.93 to 2.13 Å [CuO₅ trigonal bipyramid]", "Cu4": "5 O (2 at 1.85 to 1.87 and 3 at 2.11 to 2.20 Å, the nearest two 177° apart) [distorted CuO₅ trigonal bipyramid]", "Mg": "4 O (2 at 2.00 and 2 at 2.02 Å) [MgO₄ square, angles 78 to 102°]", "P1, P2 and P3": "4 O at 1.50 to 1.58 Å", "O1, O2, O10, O12 and O13": "1 P at 1.54 to 1.58 Å and 2 Cu at 1.95 to 2.14 Å", "O3 and O4": "1 P at 1.55 to 1.56 Å, 1 Cu at 1.96 to 1.98 Å and 1 Mg at 2.00 to 2.02 Å", "O5, O6 and O11": "1 P at 1.50 to 1.53 Å and 1 Cu at 1.85 to 1.91 Å (P–O–Cu 115 to 175°)", "O7": "1 P at 1.56 Å and 3 Cu (1 at 1.93, 1 at 2.32 and 1 at 2.39 Å)", "O8": "4 Cu at 1.87 to 1.99 Å", "O9": "1 P at 1.53 Å and 2 Cu at 1.94 and 2.20 Å"}, "shortest_distances_of_other_pairs_Å": {"Cu–Mg": 2.87, "Cu–Cu": 2.96}, "lowest_mixture_of_other_formulas": [{"formula": "Cu3(PO4)2", "space_group": "P-1", "share_of_atoms": 0.605, "formation_energy_eV_per_atom": -1.667, "structure_is_from": "the Materials Project"}, {"formula": "CuMgP2O7", "space_group": "P-1", "share_of_atoms": 0.256, "formation_energy_eV_per_atom": -2.303, "structure_is_from": "the Materials Project"}, {"formula": "CuO", "space_group": "C2/c", "share_of_atoms": 0.14, "formation_energy_eV_per_atom": -0.771, "structure_is_from": "the Materials Project"}], "energy_above_that_mixture_meV_per_atom": 38}, "notes_on_the_results": {"notes": ["DFT reaches this structure both by itself and after a learned potential has taken the relaxation's first steps. No distortion of lower symmetry was looked for, except any that an order of spins or orbitals brings, so the crystal may be unstable against one.", "The crystal's relaxation began in space group P1 with 43 atoms in the primitive cell, and ended within 0.03 Å of the higher symmetry of space group P-1.", "Through their 5 O, Cu1, Cu3 and Cu5 each share edges with 3 Cu, and corners with 2 Cu (Cu–O–Cu 111 to 116°) and 4 P. Through its 4 O, Cu2 shares an edge with 1 Mg, and corners with 4 P. Through its 5 O, Cu4 shares edges with 3 Cu, and corners with 4 P. Through its 4 O, Mg shares edges with 2 Cu, and corners with 4 P. Through its 4 O, P1 shares corners with 8 Cu. Through its 4 O, P2 shares corners with 7 Cu and 1 Mg. Through its 4 O, P3 shares corners with 5 Cu and 1 Mg.", "No other structure of this formula was found to lie lower.", "Without a U, the gap in r²SCAN of a compound with moments on an open d shell can be several times too narrow."]}, "run_times": {"relaxation_and_ground_state": ["The learned potential PET-MAD, first guess at the structure, which DFT may not use (43 atoms): 23 s on 4 vCPUs (Intel Xeon).", "r²SCAN single point, 67 runs: from 17 s (43 atoms, 24 k-points, spin-polarised, light settings) to 4.4 min (43 atoms, 96 k-points, spin-polarised) on 16 vCPUs, summing to 59 min.", "r²SCAN relaxation, 13 runs (spin-polarised): from 1.7 min (43 atoms, 24 k-points, 6 steps) to 7.3 min (86 atoms, 48 k-points, 2 steps) on 16 vCPUs (Intel Xeon), summing to 47 min.", "r²SCAN single point with band energies, 2 runs (86 atoms, 48 k-points, bands at 37 k-points, spin-polarised): 5.7 to 9.4 min each on 16 vCPUs (Intel Xeon).", "Together these used 32 vCPU-hours."]}}